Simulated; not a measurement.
{"formula": "Ag2Sn3Te4", "space_group": "C2/m", "property": "orbital make-up of the electronic states", "method": {"name": "r²SCAN+rVV10, with Löwdin's projections of the states", "program": "our DFT code", "known_error": "In our tests on 61 crystals, our DFT code and VASP agreed within 0.05 eV on a centre and 1 point on a share nine times in ten, but another choice of orbitals often changes a share by 10 to 60% of itself, and typically moves a centre by 0.1 eV, or by 0.3 for an early metal's d and 0.7 for a metal's p."}, "notes": ["Our DFT code projects the states on free atoms' orbitals, made orthogonal by Löwdin's method, and our own script averages over energy, so counts and shares are approximate.", "A shell's centre is the mean energy of the middle 80% of its filled states, over all its element's atoms, and its marks are the means around their 10% and 90% points. Its count includes its share of the bonds, so a formally empty shell has one too.", "Energies are from the valence-band top, and states are counted down to −12 eV, or −17 for Sn 5s, Sn 5p, Te 5s and Te 5p. A shell may have gaps between its marks, so its centre is a mean and needn't be a level. Weight in a distant band can pull a mark far out, and the centre too.", "The shares of the highest filled and the lowest empty state are means over any states that are degenerate with them. Those within 0.3 eV can differ, since a flatter band nearby can outweigh that state.", "The rest of the states lies in shells that aren't named, such as most elements' outer s, or in no orbital, as between the atoms. Most metals' empty p shells aren't projected on, so their neighbours' counts and shares take in part of that weight.", "These states are calculated without spin–orbit coupling, which would split Sn 5p and Te 5p.", "The remaining notes are on the crystal's structure and ground state.", "r²SCAN+rVV10 puts Cu's and Ag's filled d levels too high, so such a compound's gap is typically 0.6 to 1.1 eV too narrow, and can close."], "structure": {"cell": {"a": 14.663, "b": 4.528, "c": 9.91, "beta": 127.74}, "sites": [["Ag", "4i", 0.3107, 0, 0.6074], ["Sn", "2a", 0, 0, 0], ["Sn", "4i", 0.3753, 0, 0.2546], ["Te", "4i", 0.0629, 0, 0.3665], ["Te", "4i", 0.3181, 0, 0.9083]], "relaxed_in": "r²SCAN+rVV10", "starting_structure": "a calculated one from the Alexandria database"}, "values": {"filled_shells": {"Ag 4d": {"electrons_per_atom": 9.9, "centre_eV": -4.53, "lower_mark_eV": -5.3, "upper_mark_eV": -3.1}, "Sn 5s": {"electrons_per_atom": 1.9, "centre_eV": -6.3, "lower_mark_eV": -9.1, "upper_mark_eV": -1.3}, "Sn 5p": {"electrons_per_atom": 1.9, "centre_eV": null, "lower_mark_eV": null, "upper_mark_eV": -1.3}, "Te 5s": {"electrons_per_atom": 1.8, "centre_eV": -11.45, "lower_mark_eV": -12.3, "upper_mark_eV": -7.4}, "Te 5p": {"electrons_per_atom": 4.4, "centre_eV": -2.88, "lower_mark_eV": -6.2, "upper_mark_eV": -0.9}}, "shares_within_0.3_eV_of_the_valence_band_top_percent": {"Te 5p": 61, "Sn 5s": 21, "Sn 5p": 9, "Ag 4d": 4, "Te 5s": 1, "the rest": 4}, "shares_within_0.3_eV_of_the_conduction_band_bottom_percent": {"Sn 5p": 61, "Te 5s": 12, "Te 5p": 12, "Sn 5s": 4, "Ag 4d": 2, "the rest": 10}, "shares_of_the_highest_filled_state_percent": {"Te 5p": 58, "Sn 5s": 28, "Sn 5p": 6, "Te 5s": 3, "Ag 4d": 1, "the rest": 3}, "shares_of_the_lowest_empty_state_percent": {"Sn 5p": 64, "Te 5s": 14, "Te 5p": 6, "Sn 5s": 4, "Ag 4d": 2, "the rest": 10}}, "ground_state": {"method": "r²SCAN+rVV10", "program": "our DFT code", "energy_above_hull_meV_per_atom": 41, "magnetic_order": "none"}, "notes_on_the_results": {"notes": ["Part of Sn 5p lies far down, among the s bands, which pull its lower mark down to −10.4 eV, and can pull its centre too, which comes out at −3.78 eV, so neither is given as a value."]}, "run_times": {"this_property": ["Our DFT code, r²SCAN+rVV10 single point with density of states (9 atoms, 7×7×7 k-mesh, 14×14×14 k-mesh for the density of states): 82 s on 16 vCPUs (AMD EPYC)."]}}